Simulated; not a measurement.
{"formula": "Ta6W5Ir", "space_group": "Immm", "property": "optical response and colour of a metal", "method": {"name": "r²SCAN", "program": "dft", "known_error": "In our tests on 21 metals, its reflectance near 633 nm missed the measured one by 4 percentage points in the median, but by 19 to 28 in copper, TiN and AuAl₂, and in an earlier test by 38 in VN."}, "notes": ["The spectrum is that of independent particles, without local fields or spin–orbit coupling. The free electrons' damping isn't calculated, but taken as 0.1 eV. The transitions between bands are smeared by 0.1 eV, and their lifetimes, which would smooth peaks and dips, are left out.", "A reflectance is a flat surface's at normal incidence, and the colour is that of its mirror reflection in daylight. They and ε are means over polarisations. The film is free-standing and has that mean ε, and the sunlight is AM1.5G. The sphere is far smaller than the wavelength, and a value for a range is a mean over photon energy.", "The lowest plasmon is taken as the first energy at which ε₁ rises through zero with an ε₂ under 2, or under 5 if that zero is sharp."], "structure": {"cell": {"a": 4.555, "b": 6.431, "c": 13.642}, "sites": [["Ta", "4g", 0, 0.2482, 0], ["Ta", "8l", 0, 0.251, 0.3329], ["W", "2b", 0, 0.5, 0.5], ["W", "4i", 0, 0, 0.1664], ["W", "4j", 0.5, 0, 0.3343], ["Ir", "2c", 0.5, 0.5, 0]], "relaxed_in": "r²SCAN", "starting_structure": "a calculated one from the Alexandria database"}, "values": {"unscreened_plasma_energy_of_free_electrons_eV": 5.52, "least_unscreened_plasma_energy_over_polarisations_eV": 5.21, "polarisation_of_plasmon_and_onset": "none, as they are those of the mean ε", "lowest_plasmon_eV": null, "interband_onset_eV": null, "reflectance_percent": {"450 nm": 51, "550 nm": 55, "633 nm": 59, "650 nm": 60}, "permittivity_at_633_nm": {"ε1": -2.8, "ε2": 25}, "interband_ε2": {"0.5 eV": 85, "0.75 eV": 56, "1 eV": 38, "1.25 eV": 33, "1.5 eV": 30, "2 eV": 24, "3 eV": 18, "5 eV": 18}, "plasmonic_quality_−ε1/ε2_at_633_nm": 0.11, "colour_CIELAB": {"L*": 79, "a*": 2, "b*": 4, "C*": 5}, "sunlight_absorbed_by_an_opaque_piece_percent": 37, "daylight_through_a_10_nm_film_percent": 20, "width_of_hyperbolic_range_eV": 0.0, "absorption_of_a_small_sphere_in_water_um2_per_um3": {"400 to 700 nm": 12, "700 to 1350 nm": 4.3}, "mean_interband_ε2_from_800_to_2500_nm": 44}, "ground_state": {"method": "r²SCAN", "program": "dft", "energy_above_hull_meV_per_atom": 18, "magnetic_order": "none"}, "notes_on_the_results": {"notes": ["The free electrons' plasma energy is 5.52 eV (5.6 along a, 5.8 along b and 5.2 along c). The mean ε₁ first rises through zero at 2.41 eV, but with an ε₂ of 20 that is too damped to count as a plasmon. The mean ε has no plasmon up to 24 eV.", "Up to 8 eV, the mean ε₂ of the transitions between bands has a local peak of 18 at 5.0 eV. It is already over 1 at 0.3 eV, the lowest energy that is looked at, so no onset is given.", "The absorption of a small sphere of it in water has no strong, clear peak between 0.5 and 5 eV, but rises to 28 μm² per μm³ by 5 eV. The sphere's plasmon needs ε₁ near −3.5 and a small ε₂.", "From 2.33 eV to 2.60 eV, ε₁ is negative for one polarisation and positive for another. But to count as hyperbolic it has to be larger in size than ε₂ in both, and no such range is 0.05 eV wide. Within that stretch it comes nearest at 2.45 eV, where ε is 1.0 + 20i along a, −1.5 + 20i along b and 1.3 + 19i along c."]}, "run_times": {"this_property": ["r²SCAN single point with independent-particle optics (12 atoms, 320 k-points, 160-point k-mesh for the optics, 204 bands, k·p interpolation between the k-points): 3.7 min on 4 vCPUs (AMD EPYC)."]}}